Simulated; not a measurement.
{"formula": "FrUI6", "space_group": "C2", "property": "electric field gradients and quadrupole couplings", "method": {"name": "r²SCAN+U (U = 1 eV on uranium)", "program": "dft", "known_error": "In our tests on 74 crystals, none a known magnet or with a U, 83 quadrupole couplings lay typically 10% from the measured ones, but small ones can be far off, and in four salts with nearly degenerate d orbitals Fe's Mössbauer splittings were mostly 1.6 to 3 times too large."}, "notes": ["The gradients are for atoms at rest. Vzz is the tensor's principal value of largest size. A coupling is the size of eQVzz/h, for the isotope's tabulated quadrupole moment Q (Stone, IAEA, INDC(NDS)-0833, 2021). A site's number counts its element's sites in the structure's order.", "Spin–orbit coupling is left out, which can move the gradients at and beside U and I. In our tests it moved some heavy elements' by next to nothing, and Bi's in Bi₂Se₃ by over half.", "We haven't compared a gradient at Fr with measurement, so the known error doesn't cover it.", "The gradients are those of the magnetic state, whose order, uneven filling of the orbitals or slight distortion can give a site a gradient or an asymmetry that the structure's symmetry forbids. Where it makes a site's atoms differ, the largest is given. An NQR line leaves out the hyperfine field of that order, which would split it.", "The remaining notes are on the crystal's structure and ground state.", "Nearly all the compounds of Fr from which the hull is built are copies of like elements' compounds, so a missing competing phase is likelier than usual.", "The ground state's moments on uranium are the spins alone, without the orbital moments that spin–orbit coupling brings. The real moments on uranium, and their order, may be quite different, or they may vanish.", "In our tests on UO₂, CeO₂ and CeF₃, the gap in r²SCAN+U was about 1 to 3 eV too narrow (against the measured gaps in Chen and Kaltsoyannis, J. Phys. Chem. C 126, 11426, 2022; Lukens et al., Chemical Science, 2023; and Itoh et al., Journal of Luminescence, 2009).", "r²SCAN+U can choose the wrong magnetic order, or give one to a crystal that really has none."], "caution": "The crystal's structure or ground state is in some doubt; see the notes after the results.", "structure": {"cell": {"a": 7.409, "b": 15.518, "c": 7.753, "beta": 97.08}, "sites": [["Fr", "2a", 0, 0, 0], ["U", "2b", 0, 0.2798, 0.5], ["I", "4c", 0.2774, -0.0845, 0.6316], ["I", "4c", 0.2355, 0.1499, 0.3683], ["I", "4c", 0.2372, 0.2753, 0.8342]], "relaxed_in": "r²SCAN+U (U = 1 eV on uranium)", "starting_structure": "a guess, made by putting other elements into another crystal's structure, with its cell estimated from like compounds, by learned potentials and a fit to DFT's volumes"}, "values": {"sites": {"Fr": {"Vzz_1e21_V_per_m2": 6.45, "asymmetry": 0.09}, "U": {"Vzz_1e21_V_per_m2": null}, "I1": {"Vzz_1e21_V_per_m2": 20.7, "asymmetry": 0.15, "Vzz_axis": "towards a neighbouring U", "isotope": "127I", "quadrupole_coupling_size_MHz": 344, "highest_NQR_line_MHz": 103}, "I2": {"Vzz_1e21_V_per_m2": 19.6, "asymmetry": 0.08, "Vzz_axis": "towards a neighbouring U", "isotope": "127I", "quadrupole_coupling_size_MHz": 326, "highest_NQR_line_MHz": 97.6}, "I3": {"Vzz_1e21_V_per_m2": 20.6, "asymmetry": 0.27, "Vzz_axis": "towards a neighbouring U", "isotope": "127I", "quadrupole_coupling_size_MHz": 343, "highest_NQR_line_MHz": 101}}}, "ground_state": {"method": "r²SCAN+U", "program": "dft", "energy_above_hull_meV_per_atom": 53, "magnetic_order": "antiferromagnetic"}, "notes_on_the_results": {"notes": ["In 10²¹ V/m², Vzz comes out as −3.42 (asymmetry 0.06) at U. That isn't given as a value, since the f shell may be partly filled, and this calculation can't be relied on for which of its orbitals are filled.", "By Löwdin's projections, I1's p orbital along the axis of Vzz holds 1.62 electrons, and the two across it 1.81 each on average; I2's p orbital along the axis of Vzz holds 1.62 electrons, and the two across it 1.80 each on average; I3's p orbital along the axis of Vzz holds 1.61 electrons, and the two across it 1.81 each on average. These counts move charge from anions to cations, so they compare only between sites with like neighbours, and to about 0.03 electron. In our tests an imbalance of under 0.2 electron followed the gradient poorly.", "The remaining notes are on the crystal's structure and ground state.", "The crystal's relaxation moved far from the starting structure.", "Another structure of this formula, one built by analogy with a form of CsUI₆, in space group C2/m, lies 25 meV per atom below the crystal.", "The electrons with a U may settle in several states, and this is the lowest that a search found in this cell."]}, "run_times": {"this_property": ["r²SCAN+U single point with electric field gradients (16 atoms, 72 k-points, spin-polarised): 1.9 min on 16 vCPUs (AMD EPYC).", "r²SCAN+U single point (16 atoms, 72 k-points, spin-polarised): 7.2 min on 16 vCPUs (Intel Xeon).", "Together these used 2.4 vCPU-hours."]}}